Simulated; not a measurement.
{"property": "core-level binding energies and their shifts (XPS)", "surface": "bare AlN(10-10)", "species": "HBr (hydrogen bromide), adsorbed whole. Its Br is bonded to 1 Al of the surface.", "structure_from": "r²SCAN+rVV10 in our DFT code relaxed it, after a search with a learned potential. It's the lowest structure found in which the adsorbate stays whole, but the search also met a lower product of a reaction. In that functional it lies at -0.76 eV from the clean slab and the free adsorbate.", "series": ["Core levels after adsorption of the hydrides of Ge, As, Se and Br on bare AlN(10-10), changing the element", "Core levels after adsorption of the hydrogen halides on bare AlN(10-10), changing the halogen", "Core levels after adsorption of HBr on the bare nonpolar faces of hexagonal semiconductors, changing the compound", "Core levels after adsorption of HBr on AlN(10-10), changing how the surface is ended"], "slab": "The slab was cut from the bulk crystal, with 4 bilayers and a bare, relaxed back. The lowest 2 are held. Here its cell has 48 Al, 48 N, Br and H in all, on 0.93 nm², which makes 1.08 of the added species per nm².", "definition": "A binding energy is the energy that takes one electron out of that atom's core shell, with the other electrons relaxed and the nuclei held, as in the main line of an X-ray photoelectron spectrum (XPS). It counts from the clean face's vacuum level, with the substrate's own lines held where they are on the clean face, as spectra are aligned in practice. A measured spectrum counts from the sample's Fermi level, and so lies several eV lower, so it's the distances between the lines here, the substrate's included, that compare with one. A shift is this line less the other, so that a positive one is a higher binding energy. Its initial-state part is the change in the depth of the shell's Kohn–Sham level without a hole, and its final-state part is the rest, which is negative where the hole is better screened. Satellites, multiplets and vibrations are left out.", "method": "Plane-wave PAW DFT in VASP 6.6.1, in r²SCAN, HSE06 and PBEsol, all on that one structure, with a cutoff of 450 eV, real-space projectors, Gaussian smearing of 0.05 eV, the Γ point, and the Coulomb kernel cut off across the vacuum. The PAW files are Al_GW, N_GW, Br_GW and H. Each energy is the difference of two self-consistent total energies, with and without the hole (ΔSCF). The hole is spherical and has no spin, and the rest of the core is frozen. The runs have no spin. The electron leaves the slab. Our own classical correction turns the thin slab, with a hole in every cell, into a thick solid with one hole. It treats the hole as a charge in a layered dielectric (after Komsa and Pasquarello, Phys. Rev. Lett. 110, 095505, 2013), whose permittivity is the slab's own answer to a field in r²SCAN. With a hole the bands' fillings are held, with few or no empty bands, so VASP's warnings of too few bands and of their order are expected. The energy is minimised until a step gains under 3 meV, or for at most 16 steps (twice, if those still gain over 30), in PBEsol from the ground state's orbitals, and then in each other functional from the last one's. That aims at the state which grows out of the ground state, though where the hole pulls an empty level down, electrons can drift into it. Charges are Bader's, from critic2, and count the hole's own. They're only a rough guide to a shift, since a hole makes its atom's basin swell, and the border between two atoms of one element moves easily. So a species' gain of Bader electrons overstates what the hole draws from the slab, most of all where its atom is bonded to the surface. A bond here is a distance within about 0.4 Å of the sum of two covalent radii.", "scale": "The calculation gives only differences, so each functional is made to match one measured line of each element, which no shift depends on: Br 3d5/2 at 77.36 eV in HBr gas (as given by Beach, 1985); Al 2p3/2 at 72.7 eV from the Fermi level in aluminium (as given by Preobrajenski et al., 2021), with HSE06 made to match r²SCAN on AlCl3 gas instead; N 1s at 405.52 eV in NH3 gas (as given by Jana and Herbert, 2023). ", "known_errors": "Our lab check was on OH, water and small molecules on oxides, half of them on TiO₂. r²SCAN missed 14 measured shifts between two lines of one element in one sample by 0.30 eV on average, or 11% of their mean size (HSE06 by 0.31 eV and PBEsol by 0.29 eV), and by 1.1 at most, and had the right sign in 14 of the 14 of 0.2 eV or more. It missed 4 distances between lines of unlike elements by 0.34 eV on average, or 0.16% (HSE06 by 0.26 eV and PBEsol by 0.53 eV), and by 0.5 at most. That met our own marks. It had no case like this one, with such a species on this sort of substrate, so these values' errors may be larger. The scale of Al is set in a metallic crystal, and carries over to other materials less well. On such scales r²SCAN's binding energies of gases were off from measurements by -0.1 to +0.1 eV for Sn, -1.2 to -0.3 eV for Ti, -1.1 to -0.3 eV for Cr, +0.3 to +0.4 eV for Fe and +0.2 to +0.9 eV for Co (at most 0.3%), and no other element was tested. A distance between such a line and another element's has that error too, and shifts between like compounds should be surer. On the molecules by which we chose the PAW files, r²SCAN's shifts differed on average from those of all-electron PySCF, whose whole core relaxes, by 0.08 eV for Br (3%; 4 molecules; 0.01 eV in the final-state part alone), 0.15 eV for Al (6%; 6 molecules; 0.09 eV in the final-state part alone) and 0.04 eV for N (1%; 8 molecules; 0.02 eV in the final-state part alone). In tests on a few insulators and semiconductors, a line moved by 0.03 eV on average and 0.16 at most with the holes twice as far apart, at the same coverage (21 holes, in PBEsol); by 0.03 eV on average and 0.10 at most with a thicker slab (9 holes, in PBEsol); by 0.01 eV on average and 0.08 at most with a finer k-mesh (15 holes, in PBEsol); by 0.03 eV on average and 0.13 at most with a cutoff of 600 eV and exact projectors (9 holes, in r²SCAN). Between our thin slabs of one compound, the distance of the substrate's own lines from each other varies by up to about 0.4 eV (0.7 in SrTiO₃). No shift of a surface species from a free molecule was checked against measurements, and such a one also has the error of the face's vacuum level. The lines are for this coverage, and include the field of the species in the other cells. In three PBEsol tests outside metals, a quarter of the coverage moved a line by 0.14 to 0.37 eV, or 14 to 27% of the species' change to the vacuum level. A line also depends on its structure: bonds 0.02 Å shorter moved one molecule's Hf 4f by 0.22 eV.", "substrate": {"about": "Its own lines are of a hole on one atom near the clean slab's middle, which is only 4 Å under its outermost atoms, moved by their initial-state shifts to the mean of that element's atoms there.", "binding_energy_eV": {"Al 2p3/2": {"r²SCAN": 77.53, "HSE06": 77.4, "PBEsol": 77.48}, "N 1s": {"r²SCAN": 401.11, "HSE06": 401.12, "PBEsol": 401.35}}, "electronic_permittivity_in_the_slab's_middle_in_r²SCAN": 4.4, "change_of_the_vacuum_level_from_the_clean_face's_in_r²SCAN_eV": -0.62}, "lines": [{"line": "Br 3d5/2", "atom": "Br1", "which_is": "Br in HBr, bonded to H, and to Al of the surface", "atoms_like_it_with_itself": 1, "bond_lengths_ang": {"H": [1.44], "surface Al": [2.62]}, "height_over_the_clean_face's_outermost_heavy_atom_ang": 2.2, "binding_energy_eV": {"r²SCAN": 76.83, "HSE06": 76.87, "PBEsol": 76.69}, "shifts": [{"from": "free HBr's Br bonded to H", "eV": {"r²SCAN": -0.53, "HSE06": -0.49, "PBEsol": -0.67}, "initial-state_part_in_r²SCAN_eV": 1.55, "final-state_part_in_r²SCAN_eV": -2.08}], "in_r²SCAN": {"bader_charge_without_and_with_the_hole_e": [-0.17, 0.32], "species'_gain_of_bader_electrons_with_the_hole": 0.28, "correction_for_the_hole's_images_already_included_eV": 3.64}}, {"line": "Al 2p3/2", "atom": "Al2", "which_is": "surface Al bonded to 3 N, and to Br of the species", "atoms_like_it_with_itself": 1, "bond_lengths_ang": {"N": [1.78, 1.86, 1.86], "species Br": [2.62]}, "height_over_the_clean_face's_outermost_heavy_atom_ang": -0.1, "binding_energy_eV": {"r²SCAN": 78.2, "HSE06": 78.12, "PBEsol": 78.11}, "shifts": [{"from": "the substrate's own line", "eV": {"r²SCAN": 0.66, "HSE06": 0.72, "PBEsol": 0.63}, "initial-state_part_in_r²SCAN_eV": 0.55, "final-state_part_in_r²SCAN_eV": 0.11}], "in_r²SCAN": {"bader_charge_without_and_with_the_hole_e": [2.37, 2.56], "correction_for_the_hole's_images_already_included_eV": 3.29}}], "agreement_of_the_functionals": {"shifts_whose_sign_they_agree_on": 2, "shifts_whose_sign_they_disagree_on": 0, "their_mean_span": "0.13 eV, or 23% of the shifts' mean size"}, "clean_face's_top_atoms'_binding_energies_in_r²SCAN_eV": ["Al bonded to 3 N, 0.2 Å deep: 78.31", "Al bonded to 4 N, 0.8 Å deep: 77.14"], "structure": {"about": "In Å, with z along the outward normal. The atoms with lines are numbered, and the rest of the species and the slab's nearest atoms follow.", "cell_ang": [[10.556, 0.0, 0.0], [-4.685, 8.773, 0.0], [0.0, 0.0, 22.0]], "atoms": ["Br1 0.00 0.00 0.00", "Al2 -0.55 1.04 -2.34", "H -0.58 1.08 0.76", "N -1.39 2.61 -2.22", "N -1.58 -0.32 -3.08", "N 1.14 1.14 -3.08", "Al -0.30 3.84 -3.00", "Al -3.02 2.39 -3.00", "Al -1.87 0.23 -4.91", "Al 0.85 1.69 -4.91", "N 0.95 -1.78 -2.22", "Al 2.17 2.52 -2.45", "Al -3.30 -0.40 -2.45", "Al -0.70 -1.99 -3.01", "Al 2.05 -0.53 -3.01", "N -2.77 1.89 -4.87", "N -0.03 3.36 -4.87", "N -0.23 0.43 -5.77", "N 1.35 4.06 -2.23", "N -4.12 1.14 -2.23"]}, "run_times": ["the ground state of a slab in VASP, in PBEsol and then r²SCAN and then HSE06, with its answer to a field (98 atoms): 465 s on 16 vCPUs (Intel Xeon).", "a core hole of a slab in VASP, in PBEsol and then r²SCAN and then HSE06, 2 runs (98 atoms): 310 to 330 s each on 16 vCPUs (AMD EPYC)."]}